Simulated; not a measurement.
{"formula": "C19H14N2O4", "space_group": "P-1", "property": "orbital make-up of the electronic states", "method": {"name": "r²SCAN+rVV10, with Löwdin's projections of the states", "program": "our DFT code", "known_error": "In our tests on 61 crystals, our DFT code and VASP agreed within 0.05 eV on a centre and 1 point on a share nine times in ten, but another choice of orbitals often changes a share by 10 to 60% of itself, and typically moves a centre by 0.1 eV, or by 0.3 for an early metal's d and 0.7 for a metal's p."}, "notes": ["Our DFT code projects the states on free atoms' orbitals, made orthogonal by Löwdin's method, and our own script averages over energy, so counts and shares are approximate.", "A shell's centre is the mean energy of the middle 80% of its filled states, over all its element's atoms, and its marks are the means around their 10% and 90% points. Its count includes its share of the bonds, so a formally empty shell has one too.", "Energies are from the valence-band top, and states are counted down to −12 eV. A shell may have gaps between its marks, so its centre is a mean and needn't be a level. Weight in a distant band can pull a mark far out, and the centre too.", "The shares of the highest filled and the lowest empty state are means over any states that are degenerate with them. Those within 0.3 eV can differ, since a flatter band nearby can outweigh that state.", "The rest of the states lies in shells that aren't named, such as most elements' outer s, or in no orbital, as between the atoms."], "caution": "Some of these results are doubtful; see the notes after them.", "structure": {"cell": {"a": 5.681, "b": 9.858, "c": 12.774, "alpha": 84.09, "beta": 88.83, "gamma": 77.96}, "sites": [["C", "2i", 0.026, 0.0313, 0.3028], ["C", "2i", 0.0106, 0.191, 0.5497], ["C", "2i", 0.0181, 0.414, 0.7308], ["C", "2i", 0.0372, 0.145, 0.2208], ["C", "2i", 0.0359, 0.2944, 0.7992], ["C", "2i", 0.1555, 0.7199, 0.1326], ["C", "2i", 0.1897, 0.4795, 0.2722], ["C", "2i", 0.2077, 0.814, 0.3998], ["C", "2i", 0.1933, 0.9729, 0.6412], ["C", "2i", 0.2123, 0.0891, 0.5692], ["C", "2i", 0.229, 0.92, 0.3255], ["C", "2i", 0.2584, 0.6191, 0.511], ["C", "2i", 0.2511, 0.1348, 0.1535], ["C", "2i", 0.2708, 0.2408, 0.0804], ["C", "2i", 0.3157, 0.8593, 0.9912], ["C", "2i", 0.3651, 0.6135, 0.1343], ["C", "2i", 0.3797, 0.4937, 0.206], ["C", "2i", 0.4504, 0.3675, 0.9384], ["C", "2i", 0.4665, 0.2504, 0.0088], ["H", "2i", -0.0134, 0.9131, 0.0627], ["H", "2i", 0.122, 0.331, 0.0746], ["H", "2i", 0.1685, 0.4247, 0.6792], ["H", "2i", 0.1944, 0.211, 0.8011], ["H", "2i", 0.1975, 0.386, 0.3257], ["H", "2i", 0.2645, 0.5145, 0.4884], ["H", "2i", 0.2895, 0.4496, 0.938], ["H", "2i", 0.341, 0.6177, 0.5879], ["H", "2i", 0.3823, 0.0971, 0.532], ["H", "2i", 0.3969, 0.9175, 0.2837], ["H", "2i", 0.3941, 0.0435, 0.1607], ["H", "2i", 0.3758, 0.7967, 0.7188], ["H", "2i", 0.4493, 0.1118, 0.3628], ["H", "2i", 0.4577, 0.5867, 0.7939], ["O", "2i", -0.0101, 0.3101, 0.4846], ["O", "2i", 0.1306, 0.7503, 0.7936], ["O", "2i", 0.2793, 0.969, 0.9308], ["O", "2i", 0.3748, 0.6959, 0.4326], ["N", "2i", 0.1435, 0.8364, 0.0634], ["N", "2i", 0.3885, 0.8654, 0.6548]], "relaxed_in": "r²SCAN+rVV10", "starting_structure": "a measured one from the Crystallography Open Database"}, "values": {"filled_shells": {"C 2p": {"electrons_per_atom": 2.6, "centre_eV": -5.68, "lower_mark_eV": -10.0, "upper_mark_eV": -1.6}, "H 1s": {"electrons_per_atom": 0.6, "centre_eV": -6.73, "lower_mark_eV": -10.1, "upper_mark_eV": -3.8}, "O 2p": {"electrons_per_atom": 4.4, "centre_eV": -4.64, "lower_mark_eV": -9.0, "upper_mark_eV": -1.1}, "N 2p": {"electrons_per_atom": 3.8, "centre_eV": -6.09, "lower_mark_eV": -10.3, "upper_mark_eV": -1.2}}, "shares_within_0.3_eV_of_the_valence_band_top_percent": {"C 2p": 57, "O 2p": 22, "N 2p": 17, "H 1s": 3, "the rest": 2}, "shares_within_0.3_eV_of_the_conduction_band_bottom_percent": {"C 2p": 81, "O 2p": 11, "N 2p": 5, "the rest": 3}, "shares_of_the_highest_filled_state_percent": {"C 2p": 58, "O 2p": 19, "N 2p": 18, "H 1s": 2, "the rest": 2}, "shares_of_the_lowest_empty_state_percent": {"C 2p": 81, "O 2p": 10, "N 2p": 6, "the rest": 3}}, "ground_state": {"method": "r²SCAN+rVV10", "program": "our DFT code", "energy_above_hull_meV_per_atom": 228, "magnetic_order": "none"}, "notes_on_the_results": {"notes": ["What a shell has below the lowest energy that is counted, as in the 2s bands of N, O and F, is left out, so its count can be short. That limit may run through a band here, so the marks and centres of C 2p, H 1s and N 2p may depend on it.", "The remaining notes are on the crystal's structure and ground state.", "In our tests on crystals of molecules, so narrow a gap in r²SCAN+rVV10 was typically 25 to 40% narrower than HSE06's, which may itself be too narrow."]}, "run_times": {"this_property": ["Our DFT code, r²SCAN+rVV10 single point with density of states (78 atoms, 45 k-points, 300-point k-mesh for the density of states): 3.1 min on 16 vCPUs (AMD EPYC)."]}}